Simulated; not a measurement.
{"material": "amorphous Ta₀.₈Zr₀.₂O₂.₄ on 4H-SiC", "family": "amorphous insulators on GaN and silicon carbide", "design": {"channel": "4H-SiC", "host": "Ta", "guest": "Zr", "share": 0.2, "nitrogen": 0}, "what": "one periodic stack of amorphous Ta₀.₈Zr₀.₂O₂.₄ and 4H-SiC(0001), with two interfaces", "formula": "Ta20Zr5C120H24O72Si120", "method": "Quenched from the melt with the learned potential PET-MAD, and partly relaxed in r²SCAN with the channel's inner planes held. The barriers use this stack's line-up, HSE06 edges for the channel, and dielectric-dependent PBE0 edges for the vibrating glass. The channel is two mirrored halves, whose backs are capped with hydrogen and face each other across a gap.", "check_against_measurements": {"summary": "Barriers for holes were compared with 18 photoemission values from three groups, mostly of simple oxides on GaN. A change of insulator within one group's values was 0.63 eV off, against 1.03 eV for predicting no change, but among the metal oxides alone it was hardly better than predicting no change. Barriers for electrons failed the same check (1.6 eV off, no better than no change), and oxynitrides, the interface's own dipole and the other properties are unchecked.", "properties": {"barrier for holes": {"bar": "missed, with an error in a change of 0.63 eV, where 0.5 was allowed and predicting no change gives 1.03", "least_change_taken_as_resolved": "0.65 eV"}}, "failed": {"barrier for electrons": "an error in a change of 1.63 eV, against a bar of 0.50 and 1.60 for predicting no change"}}, "known_limit": "Against 12 measured cases on GaN and SiC, ten of this method's conduction edges were within about 0.8 eV, as often high as low. MgO's was about 3 eV too low, and that of an oxide of Al and Ti 1.5 eV too high. So a change in the barrier for electrons between insulators was no better than predicting none.", "caveats": ["By our own rule, a cell is partly crystallised if its cations' strongest Bragg peak is over half a perfect crystal's. Glassy ones have 0.15 to 0.4 of it, and some lie between.", "The hybrid's gaps of these glasses can miss those of real films by about 2 eV either way. Silica's is 9.9 eV against a measured 8.9 (Afanas'ev and Stesmans, 2000), and MgO's barriers on GaN are 2.3 eV for holes and 0.1 for electrons, against a measured 1.2 and 2.8 (Supardan and colleagues, 2019)."], "quench_ps": 13.8, "partly_crystallised": false, "strongest_bragg_peak_of_the_cations": 0.352, "barriers_ev": {"electrons": 0.366, "holes": 2.06}, "r2scan_gap_at_one_k_point_ev": 2.453, "largest_force_left_ev_angstrom": 0.07, "structure_from_learned_potential": {"lattice_angstrom": [[9.228, 5.328, 0.0], [-9.228, 5.328, 0.0], [0.0, 0.0, 45.383]], "sites_fractional": [["Si", 0.0058, 0.5044, 0.6041], ["Si", 0.171, 0.8371, 0.6032], ["Si", 0.0002, 0.0032, 0.6032], ["Si", 0.1661, 0.3321, 0.6045], ["Si", 0.3367, 0.6741, 0.6026], ["Si", 0.3303, 0.1686, 0.6035], ["Si", 0.5026, 0.5119, 0.6062], ["Si", 0.6691, 0.8412, 0.6019], ["Si", 0.4983, 0.0062, 0.6035], ["Si", 0.6695, 0.3366, 0.6038], ["Si", 0.8357, 0.6713, 0.6064], ["Si", 0.832, 0.1656, 0.603], ["C", 0.1685, 0.6703, 0.5894], ["C", 0.3331, 0.0042, 0.5892], ["C", 0.1669, 0.1689, 0.5891], ["C", 0.3329, 0.503, 0.5909], ["C", 0.5009, 0.8399, 0.5891], ["C", 0.501, 0.3393, 0.5922], ["C", 0.6702, 0.6719, 0.5906], ["C", 0.8356, 0.0032, 0.5884], ["C", 0.6665, 0.1696, 0.5898], ["C", 0.8367, 0.5041, 0.5914], ["C", 0.0021, 0.8353, 0.591], ["C", 0.0003, 0.3352, 0.5908], ["Si", 0.1668, 0.6671, 0.5481], ["Si", 0.333, 0.0006, 0.548], ["Si", 0.1667, 0.167, 0.5481], ["Si", 0.3333, 0.5002, 0.5489], ["Si", 0.5, 0.8346, 0.5479], ["Si", 0.5, 0.3347, 0.5492], ["Si", 0.6675, 0.6672, 0.5489], ["Si", 0.8339, 0.0005, 0.5477], ["Si", 0.6664, 0.167, 0.5483], ["Si", 0.834, 0.5009, 0.549], ["Si", 0.0, 0.8333, 0.5489], ["Si", 0.0002, 0.3337, 0.5487], ["C", 0.1667, 0.5, 0.5346], ["C", 0.3333, 0.8333, 0.5346], ["C", 0.1667, 1.0, 0.5346], ["C", 0.3333, 0.3333, 0.5346], ["C", 0.5, 0.6667, 0.5346], ["C", 0.5, 0.1667, 0.5346], ["C", 0.6667, 0.5, 0.5346], ["C", 0.8333, 0.8333, 0.5346], ["C", 0.6667, 1.0, 0.5346], ["C", 0.8333, 0.3333, 0.5346], ["C", 0.0, 0.6667, 0.5346], ["C", 0.0, 0.1667, 0.5346], ["Si", 0.1667, 0.5, 0.4929], ["Si", 0.3333, 0.8333, 0.4929], ["Si", 0.1667, 1.0, 0.4929], ["Si", 0.3333, 0.3333, 0.4929], ["Si", 0.5, 0.6667, 0.4929], ["Si", 0.5, 0.1667, 0.4929], ["Si", 0.6667, 0.5, 0.4929], ["Si", 0.8333, 0.8333, 0.4929], ["Si", 0.6667, 1.0, 0.4929], ["Si", 0.8333, 0.3333, 0.4929], ["Si", 0.0, 0.6667, 0.4929], ["Si", 0.0, 0.1667, 0.4929], ["C", 0.1667, 0.6667, 0.479], ["C", 0.3333, 0.0, 0.479], ["C", 0.1667, 0.1667, 0.479], ["C", 0.3333, 0.5, 0.479], ["C", 0.5, 0.8333, 0.479], ["C", 0.5, 0.3333, 0.479], ["C", 0.6667, 0.6667, 0.479], ["C", 0.8333, 0.0, 0.479], ["C", 0.6667, 0.1667, 0.479], ["C", 0.8333, 0.5, 0.479], ["C", 0.0, 0.8333, 0.479], ["C", 0.0, 0.3333, 0.479], ["Si", 0.1667, 0.6667, 0.4374], ["Si", 0.3333, 0.0, 0.4374], ["Si", 0.1667, 0.1667, 0.4374], ["Si", 0.3333, 0.5, 0.4374], ["Si", 0.5, 0.8333, 0.4374], ["Si", 0.5, 0.3333, 0.4374], ["Si", 0.6667, 0.6667, 0.4374], ["Si", 0.8333, 0.0, 0.4374], ["Si", 0.6667, 0.1667, 0.4374], ["Si", 0.8333, 0.5, 0.4374], ["Si", 0.0, 0.8333, 0.4374], ["Si", 0.0, 0.3333, 0.4374], ["C", 1.0, 0.5, 0.4237], ["C", 0.1667, 0.8333, 0.4237], ["C", 0.0, 0.0, 0.4237], ["C", 0.1667, 0.3333, 0.4237], ["C", 0.3333, 0.6667, 0.4237], ["C", 0.3333, 0.1667, 0.4237], ["C", 0.5, 0.5, 0.4237], ["C", 0.6667, 0.8333, 0.4237], ["C", 0.5, 1.0, 0.4237], ["C", 0.6667, 0.3333, 0.4237], ["C", 0.8333, 0.6667, 0.4237], ["C", 0.8333, 0.1667, 0.4237], ["Si", 1.0, 0.5, 0.3819], ["Si", 0.1667, 0.8333, 0.3819], ["Si", 0.0, 0.0, 0.3819], ["Si", 0.1667, 0.3333, 0.3819], ["Si", 0.3333, 0.6667, 0.3819], ["Si", 0.3333, 0.1667, 0.3819], ["Si", 0.5, 0.5, 0.3819], ["Si", 0.6667, 0.8333, 0.3819], ["Si", 0.5, 1.0, 0.3819], ["Si", 0.6667, 0.3333, 0.3819], ["Si", 0.8333, 0.6667, 0.3819], ["Si", 0.8333, 0.1667, 0.3819], ["C", 0.1667, 0.6667, 0.368], ["C", 0.3333, 0.0, 0.368], ["C", 0.1667, 0.1667, 0.368], ["C", 0.3333, 0.5, 0.368], ["C", 0.5, 0.8333, 0.368], ["C", 0.5, 0.3333, 0.368], ["C", 0.6667, 0.6667, 0.368], ["C", 0.8333, 0.0, 0.368], ["C", 0.6667, 0.1667, 0.368], ["C", 0.8333, 0.5, 0.368], ["C", 0.0, 0.8333, 0.368], ["C", 0.0, 0.3333, 0.368], ["H", 0.1667, 0.6667, 0.3444], ["H", 0.3333, 0.0, 0.3444], ["H", 0.1667, 0.1667, 0.3444], ["H", 0.3333, 0.5, 0.3444], ["H", 0.5, 0.8333, 0.3444], ["H", 0.5, 0.3333, 0.3444], ["H", 0.6667, 0.6667, 0.3444], ["H", 0.8333, 0.0, 0.3444], ["H", 0.6667, 0.1667, 0.3444], ["H", 0.8333, 0.5, 0.3444], ["H", 0.0, 0.8333, 0.3444], ["H", 0.0, 0.3333, 0.3444], ["Si", 0.9965, 0.4987, 0.9986], ["Si", 0.1673, 0.8414, 0.9984], ["Si", 0.9988, 0.0006, 0.0012], ["Si", 0.1644, 0.3355, 0.0006], ["Si", 0.3346, 0.6669, 0.9995], ["Si", 0.3346, 0.1682, 0.0013], ["Si", 0.4974, 0.4989, 0.0008], ["Si", 0.6671, 0.8342, 1.0], ["Si", 0.5018, 0.0021, 0.0003], ["Si", 0.668, 0.3333, 0.0018], ["Si", 0.8308, 0.661, 0.9987], ["Si", 0.8397, 0.171, 0.9978], ["C", 0.166, 0.6689, 0.0111], ["C", 0.3347, 0.0015, 0.0145], ["C", 0.1672, 0.1684, 0.0143], ["C", 0.3325, 0.5006, 0.0144], ["C", 0.5004, 0.834, 0.0136], ["C", 0.5009, 0.3347, 0.0144], ["C", 0.6669, 0.6665, 0.0132], ["C", 0.8319, 0.0014, 0.0132], ["C", 0.6706, 0.1673, 0.0136], ["C", 0.8337, 0.5, 0.0144], ["C", 0.9963, 0.8306, 0.0133], ["C", 0.9993, 0.336, 0.0141], ["Si", 0.1664, 0.667, 0.0544], ["Si", 0.3333, 0.9999, 0.0556], ["Si", 0.1668, 0.1671, 0.0556], ["Si", 0.333, 0.5001, 0.0556], ["Si", 0.5, 0.8334, 0.0553], ["Si", 0.5, 0.3336, 0.0558], ["Si", 0.6672, 0.6669, 0.0552], ["Si", 0.8327, 0.0005, 0.0552], ["Si", 0.668, 0.1667, 0.0552], ["Si", 0.8339, 0.5002, 0.0556], ["Si", 0.9991, 0.8323, 0.055], ["Si", 0.9994, 0.3339, 0.0553], ["C", 0.1667, 0.5, 0.0692], ["C", 0.3333, 0.8333, 0.0692], ["C", 0.1667, 1.0, 0.0692], ["C", 0.3333, 0.3333, 0.0692], ["C", 0.5, 0.6667, 0.0692], ["C", 0.5, 0.1667, 0.0692], ["C", 0.6667, 0.5, 0.0692], ["C", 0.8333, 0.8333, 0.0692], ["C", 0.6667, 1.0, 0.0692], ["C", 0.8333, 0.3333, 0.0692], ["C", 0.0, 0.6667, 0.0692], ["C", 0.0, 0.1667, 0.0692], ["Si", 0.1667, 0.5, 0.111], ["Si", 0.3333, 0.8333, 0.111], ["Si", 0.1667, 1.0, 0.111], ["Si", 0.3333, 0.3333, 0.111], ["Si", 0.5, 0.6667, 0.111], ["Si", 0.5, 0.1667, 0.111], ["Si", 0.6667, 0.5, 0.111], ["Si", 0.8333, 0.8333, 0.111], ["Si", 0.6667, 1.0, 0.111], ["Si", 0.8333, 0.3333, 0.111], ["Si", 0.0, 0.6667, 0.111], ["Si", 0.0, 0.1667, 0.111], ["C", 0.1667, 0.6667, 0.1249], ["C", 0.3333, 0.0, 0.1249], ["C", 0.1667, 0.1667, 0.1249], ["C", 0.3333, 0.5, 0.1249], ["C", 0.5, 0.8333, 0.1249], ["C", 0.5, 0.3333, 0.1249], ["C", 0.6667, 0.6667, 0.1249], ["C", 0.8333, 0.0, 0.1249], ["C", 0.6667, 0.1667, 0.1249], ["C", 0.8333, 0.5, 0.1249], ["C", 0.0, 0.8333, 0.1249], ["C", 0.0, 0.3333, 0.1249], ["Si", 0.1667, 0.6667, 0.1665], ["Si", 0.3333, 0.0, 0.1665], ["Si", 0.1667, 0.1667, 0.1665], ["Si", 0.3333, 0.5, 0.1665], ["Si", 0.5, 0.8333, 0.1665], ["Si", 0.5, 0.3333, 0.1665], ["Si", 0.6667, 0.6667, 0.1665], ["Si", 0.8333, 0.0, 0.1665], ["Si", 0.6667, 0.1667, 0.1665], ["Si", 0.8333, 0.5, 0.1665], ["Si", 0.0, 0.8333, 0.1665], ["Si", 0.0, 0.3333, 0.1665], ["C", 1.0, 0.5, 0.1802], ["C", 0.1667, 0.8333, 0.1802], ["C", 0.0, 0.0, 0.1802], ["C", 0.1667, 0.3333, 0.1802], ["C", 0.3333, 0.6667, 0.1802], ["C", 0.3333, 0.1667, 0.1802], ["C", 0.5, 0.5, 0.1802], ["C", 0.6667, 0.8333, 0.1802], ["C", 0.5, 1.0, 0.1802], ["C", 0.6667, 0.3333, 0.1802], ["C", 0.8333, 0.6667, 0.1802], ["C", 0.8333, 0.1667, 0.1802], ["Si", 1.0, 0.5, 0.2219], ["Si", 0.1667, 0.8333, 0.2219], ["Si", 0.0, 0.0, 0.2219], ["Si", 0.1667, 0.3333, 0.2219], ["Si", 0.3333, 0.6667, 0.2219], ["Si", 0.3333, 0.1667, 0.2219], ["Si", 0.5, 0.5, 0.2219], ["Si", 0.6667, 0.8333, 0.2219], ["Si", 0.5, 1.0, 0.2219], ["Si", 0.6667, 0.3333, 0.2219], ["Si", 0.8333, 0.6667, 0.2219], ["Si", 0.8333, 0.1667, 0.2219], ["C", 0.1667, 0.6667, 0.2358], ["C", 0.3333, 0.0, 0.2358], ["C", 0.1667, 0.1667, 0.2358], ["C", 0.3333, 0.5, 0.2358], ["C", 0.5, 0.8333, 0.2358], ["C", 0.5, 0.3333, 0.2358], ["C", 0.6667, 0.6667, 0.2358], ["C", 0.8333, 0.0, 0.2358], ["C", 0.6667, 0.1667, 0.2358], ["C", 0.8333, 0.5, 0.2358], ["C", 0.0, 0.8333, 0.2358], ["C", 0.0, 0.3333, 0.2358], ["H", 0.1667, 0.6667, 0.2594], ["H", 0.3333, 0.0, 0.2594], ["H", 0.1667, 0.1667, 0.2594], ["H", 0.3333, 0.5, 0.2594], ["H", 0.5, 0.8333, 0.2594], ["H", 0.5, 0.3333, 0.2594], ["H", 0.6667, 0.6667, 0.2594], ["H", 0.8333, 0.0, 0.2594], ["H", 0.6667, 0.1667, 0.2594], ["H", 0.8333, 0.5, 0.2594], ["H", 0.0, 0.8333, 0.2594], ["H", 0.0, 0.3333, 0.2594], ["O", 0.4799, 0.1759, 0.6908], ["O", 0.0335, 0.688, 0.6867], ["O", 0.4884, 0.1747, 0.8603], ["Ta", 0.1764, 0.6657, 0.6666], ["O", 0.9264, 0.2835, 0.8099], ["O", 0.3584, 0.5563, 0.8578], ["Ta", 0.9579, 0.4657, 0.8289], ["O", 0.4444, 0.2431, 0.7993], ["O", 0.6629, 0.8603, 0.6372], ["O", 0.0075, 0.0116, 0.9658], ["O", 0.1664, 0.5134, 0.8075], ["O", 0.8187, 0.6274, 0.9624], ["O", 0.6777, 0.3342, 0.6402], ["O", 0.9708, 0.4885, 0.9622], ["O", 0.2124, 0.7838, 0.9], ["Ta", 0.0268, 0.7833, 0.8785], ["Ta", 0.5416, 0.6423, 0.8741], ["O", 0.1389, 0.4494, 0.9126], ["O", 0.163, 0.2344, 0.7866], ["O", 0.7605, 0.1956, 0.6903], ["O", 0.8972, 0.8353, 0.8628], ["Ta", 0.7616, 0.0121, 0.6712], ["Ta", 0.4575, 0.3074, 0.8391], ["O", 0.6552, 0.83, 0.8611], ["O", 0.5547, 0.0644, 0.9019], ["O", 0.3421, 0.1701, 0.965], ["O", 0.7568, 0.1156, 0.8606], ["O", 0.0389, 0.5239, 0.6404], ["O", 0.2754, 0.5944, 0.6894], ["Ta", 0.1023, 0.3005, 0.823], ["Ta", 0.1335, 0.8216, 0.7277], ["O", 0.324, 0.0707, 0.9135], ["O", 0.2213, 0.0286, 0.7468], ["Ta", 0.1498, 0.6192, 0.7725], ["O", 0.4807, 0.0217, 0.6393], ["Ta", 0.8246, 0.4857, 0.9361], ["O", 0.6466, 0.3465, 0.9118], ["O", 0.9643, 0.5651, 0.7945], ["Ta", 0.1223, 0.1577, 0.6694], ["O", 0.5749, 0.5006, 0.8514], ["Ta", 0.2986, 0.1962, 0.7694], ["O", 0.3099, 0.1501, 0.6398], ["Ta", 0.0266, 0.269, 0.9312], ["Zr", 0.2216, 0.6031, 0.8805], ["O", 0.0723, 0.4018, 0.8561], ["O", 0.1687, 0.877, 0.9637], ["Ta", 0.1547, 0.0271, 0.9387], ["O", 0.1939, 0.9426, 0.8593], ["O", 0.5074, 0.0157, 0.9646], ["Zr", 0.5147, 0.7027, 0.6699], ["O", 0.9514, 0.1046, 0.6897], ["O", 0.8663, 0.1844, 0.9621], ["Ta", 0.6738, 0.2995, 0.6804], ["Zr", 0.3347, 0.477, 0.7212], ["O", 0.2409, 0.8178, 0.7662], ["O", 0.2553, 0.5481, 0.7523], ["O", 0.8995, 0.0795, 0.9039], ["O", 0.9561, 0.8084, 0.7246], ["O", 0.3823, 0.8241, 0.8573], ["O", 0.2352, 0.303, 0.6964], ["Zr", 0.5069, 0.1627, 0.938], ["O", 0.9082, 0.6059, 0.9044], ["O", 0.5077, 0.5464, 0.6412], ["O", 0.1948, 0.8374, 0.6399], ["O", 0.3431, 0.6941, 0.6388], ["O", 0.9972, 0.011, 0.6387], ["O", 0.526, 0.5999, 0.7051], ["O", 0.5726, 0.9094, 0.6856], ["O", 0.3562, 0.6651, 0.9637], ["O", 0.7763, 0.3797, 0.8495], ["O", 0.3964, 0.3508, 0.7459], ["O", 0.1523, 0.3435, 0.9653], ["O", 0.4909, 0.5041, 0.9644], ["O", 0.1738, 0.0172, 0.6851], ["Ta", 0.5103, 0.663, 0.9418], ["O", 0.1493, 0.191, 0.9222], ["Zr", 0.8382, 0.6935, 0.6869], ["O", 0.0306, 0.8872, 0.9127], ["O", 0.8173, 0.1465, 0.6383], ["O", 0.2791, 0.285, 0.8415], ["Ta", 0.7129, 0.2387, 0.8819], ["Ta", 0.3392, 0.0181, 0.6676], ["O", 0.1592, 0.3085, 0.64], ["O", 0.0562, 0.6345, 0.855], ["O", 0.0494, 0.6187, 0.7376], ["Ta", 0.3587, 0.9522, 0.8788], ["O", 0.612, 0.6158, 0.911], ["O", 0.7571, 0.8247, 0.6824], ["O", 0.6564, 0.8193, 0.963], ["O", 0.4284, 0.6906, 0.9056], ["Ta", 0.8498, 0.9984, 0.8676], ["O", 0.8402, 0.6714, 0.6422], ["O", 0.9933, 0.1104, 0.8399], ["O", 0.8593, 0.3126, 0.9112], ["O", 0.2896, 0.8592, 0.6952], ["O", 0.7377, 0.4777, 0.698], ["O", 0.6655, 0.3326, 0.9655]]}, "structure_after_r2scan": {"lattice_angstrom": [[9.228, 5.328, 0.0], [-9.228, 5.328, 0.0], [0.0, 0.0, 45.383]], "sites_fractional": [["Si", 0.0053, 0.5014, 0.604], ["Si", 0.1706, 0.834, 0.6033], ["Si", 0.9986, 0.0009, 0.603], ["Si", 0.1659, 0.33, 0.6042], ["Si", 0.337, 0.6718, 0.6024], ["Si", 0.3295, 0.1658, 0.6034], ["Si", 0.5023, 0.5089, 0.6059], ["Si", 0.6692, 0.8386, 0.6018], ["Si", 0.4983, 0.0044, 0.6035], ["Si", 0.6692, 0.3343, 0.6039], ["Si", 0.8355, 0.6685, 0.6064], ["Si", 0.8312, 0.1633, 0.6029], ["C", 0.1683, 0.6679, 0.5894], ["C", 0.3326, 0.0017, 0.5892], ["C", 0.1664, 0.1666, 0.5891], ["C", 0.3327, 0.501, 0.5908], ["C", 0.5012, 0.838, 0.5893], ["C", 0.5005, 0.3367, 0.5923], ["C", 0.6701, 0.6697, 0.5906], ["C", 0.8347, 0.0012, 0.5883], ["C", 0.6664, 0.1679, 0.5898], ["C", 0.8365, 0.502, 0.5915], ["C", 0.0019, 0.8334, 0.5913], ["C", 0.9998, 0.3328, 0.5908], ["Si", 0.1667, 0.6667, 0.5481], ["Si", 0.3328, 0.0001, 0.5481], ["Si", 0.1665, 0.1665, 0.5481], ["Si", 0.3332, 0.4998, 0.5488], ["Si", 0.5001, 0.8344, 0.548], ["Si", 0.4999, 0.3342, 0.5493], ["Si", 0.6676, 0.6669, 0.5489], ["Si", 0.8337, 0.0001, 0.5477], ["Si", 0.6663, 0.1666, 0.5483], ["Si", 0.8341, 0.5005, 0.549], ["Si", 0.0001, 0.833, 0.5489], ["Si", 0.9999, 0.3331, 0.5487], ["C", 0.1667, 0.5, 0.5346], ["C", 0.3333, 0.8333, 0.5346], ["C", 0.1667, 1.0, 0.5346], ["C", 0.3333, 0.3333, 0.5346], ["C", 0.5, 0.6667, 0.5346], ["C", 0.5, 0.1667, 0.5346], ["C", 0.6667, 0.5, 0.5346], ["C", 0.8333, 0.8333, 0.5346], ["C", 0.6667, 1.0, 0.5346], ["C", 0.8333, 0.3333, 0.5346], ["C", 0.0, 0.6667, 0.5346], ["C", 0.0, 0.1667, 0.5346], ["Si", 0.1667, 0.5, 0.4929], ["Si", 0.3333, 0.8333, 0.4929], ["Si", 0.1667, 1.0, 0.4929], ["Si", 0.3333, 0.3333, 0.4929], ["Si", 0.5, 0.6667, 0.4929], ["Si", 0.5, 0.1667, 0.4929], ["Si", 0.6667, 0.5, 0.4929], ["Si", 0.8333, 0.8333, 0.4929], ["Si", 0.6667, 1.0, 0.4929], ["Si", 0.8333, 0.3333, 0.4929], ["Si", 0.0, 0.6667, 0.4929], ["Si", 0.0, 0.1667, 0.4929], ["C", 0.1667, 0.6667, 0.479], ["C", 0.3333, 0.0, 0.479], ["C", 0.1667, 0.1667, 0.479], ["C", 0.3333, 0.5, 0.479], ["C", 0.5, 0.8333, 0.479], ["C", 0.5, 0.3333, 0.479], ["C", 0.6667, 0.6667, 0.479], ["C", 0.8333, 0.0, 0.479], ["C", 0.6667, 0.1667, 0.479], ["C", 0.8333, 0.5, 0.479], ["C", 0.0, 0.8333, 0.479], ["C", 0.0, 0.3333, 0.479], ["Si", 0.1667, 0.6667, 0.4374], ["Si", 0.3333, 0.0, 0.4374], ["Si", 0.1667, 0.1667, 0.4374], ["Si", 0.3333, 0.5, 0.4374], ["Si", 0.5, 0.8333, 0.4374], ["Si", 0.5, 0.3333, 0.4374], ["Si", 0.6667, 0.6667, 0.4374], ["Si", 0.8333, 0.0, 0.4374], ["Si", 0.6667, 0.1667, 0.4374], ["Si", 0.8333, 0.5, 0.4374], ["Si", 0.0, 0.8333, 0.4374], ["Si", 0.0, 0.3333, 0.4374], ["C", 1.0, 0.5, 0.4237], ["C", 0.1667, 0.8333, 0.4237], ["C", 0.0, 0.0, 0.4237], ["C", 0.1667, 0.3333, 0.4237], ["C", 0.3333, 0.6667, 0.4237], ["C", 0.3333, 0.1667, 0.4237], ["C", 0.5, 0.5, 0.4237], ["C", 0.6667, 0.8333, 0.4237], ["C", 0.5, 1.0, 0.4237], ["C", 0.6667, 0.3333, 0.4237], ["C", 0.8333, 0.6667, 0.4237], ["C", 0.8333, 0.1667, 0.4237], ["Si", 1.0, 0.5, 0.3819], ["Si", 0.1667, 0.8333, 0.3819], ["Si", 0.0, 0.0, 0.3819], ["Si", 0.1667, 0.3333, 0.3819], ["Si", 0.3333, 0.6667, 0.3819], ["Si", 0.3333, 0.1667, 0.3819], ["Si", 0.5, 0.5, 0.3819], ["Si", 0.6667, 0.8333, 0.3819], ["Si", 0.5, 1.0, 0.3819], ["Si", 0.6667, 0.3333, 0.3819], ["Si", 0.8333, 0.6667, 0.3819], ["Si", 0.8333, 0.1667, 0.3819], ["C", 0.1667, 0.6667, 0.368], ["C", 0.3333, 0.0, 0.368], ["C", 0.1667, 0.1667, 0.368], ["C", 0.3333, 0.5, 0.368], ["C", 0.5, 0.8333, 0.368], ["C", 0.5, 0.3333, 0.368], ["C", 0.6667, 0.6667, 0.368], ["C", 0.8333, 0.0, 0.368], ["C", 0.6667, 0.1667, 0.368], ["C", 0.8333, 0.5, 0.368], ["C", 0.0, 0.8333, 0.368], ["C", 0.0, 0.3333, 0.368], ["H", 0.1667, 0.6667, 0.3444], ["H", 0.3333, 0.0, 0.3444], ["H", 0.1667, 0.1667, 0.3444], ["H", 0.3333, 0.5, 0.3444], ["H", 0.5, 0.8333, 0.3444], ["H", 0.5, 0.3333, 0.3444], ["H", 0.6667, 0.6667, 0.3444], ["H", 0.8333, 0.0, 0.3444], ["H", 0.6667, 0.1667, 0.3444], ["H", 0.8333, 0.5, 0.3444], ["H", 0.0, 0.8333, 0.3444], ["H", 0.0, 0.3333, 0.3444], ["Si", 0.9942, 0.4958, 0.999], ["Si", 0.1662, 0.837, 0.999], ["Si", 0.9989, 0.9983, 0.0007], ["Si", 0.1633, 0.332, 0.0004], ["Si", 0.334, 0.6638, 0.9995], ["Si", 0.3331, 0.1646, 0.0009], ["Si", 0.4957, 0.4955, 0.0016], ["Si", 0.6659, 0.8313, 0.0], ["Si", 0.5007, 0.9993, 0.0007], ["Si", 0.6648, 0.3304, 0.0022], ["Si", 0.8293, 0.6607, 0.9998], ["Si", 0.8385, 0.1673, 0.9977], ["C", 0.165, 0.6656, 0.011], ["C", 0.3334, 0.9986, 0.0145], ["C", 0.1664, 0.1659, 0.014], ["C", 0.3305, 0.4974, 0.0144], ["C", 0.4994, 0.8317, 0.0136], ["C", 0.4983, 0.3312, 0.0146], ["C", 0.6652, 0.6643, 0.0137], ["C", 0.8318, 0.9985, 0.013], ["C", 0.6698, 0.1653, 0.0136], ["C", 0.8318, 0.498, 0.0145], ["C", 0.9961, 0.8292, 0.0134], ["C", 0.9984, 0.3336, 0.0138], ["Si", 0.1663, 0.6663, 0.0545], ["Si", 0.3331, 0.9996, 0.0556], ["Si", 0.1669, 0.1666, 0.0555], ["Si", 0.3325, 0.4994, 0.0556], ["Si", 0.4999, 0.833, 0.0553], ["Si", 0.4993, 0.3327, 0.0559], ["Si", 0.6668, 0.6666, 0.0554], ["Si", 0.8327, 0.9999, 0.055], ["Si", 0.668, 0.1664, 0.0553], ["Si", 0.8335, 0.4998, 0.0558], ["Si", 0.999, 0.8322, 0.0552], ["Si", 0.9992, 0.3334, 0.0552], ["C", 0.1667, 0.5, 0.0692], ["C", 0.3333, 0.8333, 0.0692], ["C", 0.1667, 1.0, 0.0692], ["C", 0.3333, 0.3333, 0.0692], ["C", 0.5, 0.6667, 0.0692], ["C", 0.5, 0.1667, 0.0692], ["C", 0.6667, 0.5, 0.0692], ["C", 0.8333, 0.8333, 0.0692], ["C", 0.6667, 1.0, 0.0692], ["C", 0.8333, 0.3333, 0.0692], ["C", 0.0, 0.6667, 0.0692], ["C", 0.0, 0.1667, 0.0692], ["Si", 0.1667, 0.5, 0.111], ["Si", 0.3333, 0.8333, 0.111], ["Si", 0.1667, 1.0, 0.111], ["Si", 0.3333, 0.3333, 0.111], ["Si", 0.5, 0.6667, 0.111], ["Si", 0.5, 0.1667, 0.111], ["Si", 0.6667, 0.5, 0.111], ["Si", 0.8333, 0.8333, 0.111], ["Si", 0.6667, 1.0, 0.111], ["Si", 0.8333, 0.3333, 0.111], ["Si", 0.0, 0.6667, 0.111], ["Si", 0.0, 0.1667, 0.111], ["C", 0.1667, 0.6667, 0.1249], ["C", 0.3333, 0.0, 0.1249], ["C", 0.1667, 0.1667, 0.1249], ["C", 0.3333, 0.5, 0.1249], ["C", 0.5, 0.8333, 0.1249], ["C", 0.5, 0.3333, 0.1249], ["C", 0.6667, 0.6667, 0.1249], ["C", 0.8333, 0.0, 0.1249], ["C", 0.6667, 0.1667, 0.1249], ["C", 0.8333, 0.5, 0.1249], ["C", 0.0, 0.8333, 0.1249], ["C", 0.0, 0.3333, 0.1249], ["Si", 0.1667, 0.6667, 0.1665], ["Si", 0.3333, 0.0, 0.1665], ["Si", 0.1667, 0.1667, 0.1665], ["Si", 0.3333, 0.5, 0.1665], ["Si", 0.5, 0.8333, 0.1665], ["Si", 0.5, 0.3333, 0.1665], ["Si", 0.6667, 0.6667, 0.1665], ["Si", 0.8333, 0.0, 0.1665], ["Si", 0.6667, 0.1667, 0.1665], ["Si", 0.8333, 0.5, 0.1665], ["Si", 0.0, 0.8333, 0.1665], ["Si", 0.0, 0.3333, 0.1665], ["C", 1.0, 0.5, 0.1802], ["C", 0.1667, 0.8333, 0.1802], ["C", 0.0, 0.0, 0.1802], ["C", 0.1667, 0.3333, 0.1802], ["C", 0.3333, 0.6667, 0.1802], ["C", 0.3333, 0.1667, 0.1802], ["C", 0.5, 0.5, 0.1802], ["C", 0.6667, 0.8333, 0.1802], ["C", 0.5, 1.0, 0.1802], ["C", 0.6667, 0.3333, 0.1802], ["C", 0.8333, 0.6667, 0.1802], ["C", 0.8333, 0.1667, 0.1802], ["Si", 1.0, 0.5, 0.2219], ["Si", 0.1667, 0.8333, 0.2219], ["Si", 0.0, 0.0, 0.2219], ["Si", 0.1667, 0.3333, 0.2219], ["Si", 0.3333, 0.6667, 0.2219], ["Si", 0.3333, 0.1667, 0.2219], ["Si", 0.5, 0.5, 0.2219], ["Si", 0.6667, 0.8333, 0.2219], ["Si", 0.5, 1.0, 0.2219], ["Si", 0.6667, 0.3333, 0.2219], ["Si", 0.8333, 0.6667, 0.2219], ["Si", 0.8333, 0.1667, 0.2219], ["C", 0.1667, 0.6667, 0.2358], ["C", 0.3333, 0.0, 0.2358], ["C", 0.1667, 0.1667, 0.2358], ["C", 0.3333, 0.5, 0.2358], ["C", 0.5, 0.8333, 0.2358], ["C", 0.5, 0.3333, 0.2358], ["C", 0.6667, 0.6667, 0.2358], ["C", 0.8333, 0.0, 0.2358], ["C", 0.6667, 0.1667, 0.2358], ["C", 0.8333, 0.5, 0.2358], ["C", 0.0, 0.8333, 0.2358], ["C", 0.0, 0.3333, 0.2358], ["H", 0.1667, 0.6667, 0.2594], ["H", 0.3333, 0.0, 0.2594], ["H", 0.1667, 0.1667, 0.2594], ["H", 0.3333, 0.5, 0.2594], ["H", 0.5, 0.8333, 0.2594], ["H", 0.5, 0.3333, 0.2594], ["H", 0.6667, 0.6667, 0.2594], ["H", 0.8333, 0.0, 0.2594], ["H", 0.6667, 0.1667, 0.2594], ["H", 0.8333, 0.5, 0.2594], ["H", 0.0, 0.8333, 0.2594], ["H", 0.0, 0.3333, 0.2594], ["O", 0.4783, 0.1674, 0.6907], ["O", 0.0361, 0.6802, 0.6868], ["O", 0.4874, 0.1434, 0.86], ["Ta", 0.1791, 0.6564, 0.6664], ["O", 0.9282, 0.252, 0.8103], ["O", 0.3592, 0.5249, 0.8592], ["Ta", 0.9599, 0.4353, 0.8286], ["O", 0.4477, 0.2203, 0.798], ["O", 0.666, 0.8546, 0.6375], ["O", 0.0093, 0.0056, 0.965], ["O", 0.1663, 0.4865, 0.8069], ["O", 0.815, 0.6319, 0.9631], ["O", 0.6772, 0.3303, 0.6402], ["O", 0.962, 0.4836, 0.9622], ["O", 0.2152, 0.7592, 0.9007], ["Ta", 0.031, 0.7599, 0.8779], ["Ta", 0.5437, 0.6082, 0.875], ["O", 0.1371, 0.43, 0.9129], ["O", 0.1672, 0.2088, 0.7867], ["O", 0.7601, 0.1876, 0.6904], ["O", 0.8992, 0.805, 0.8616], ["Ta", 0.7679, 0.008, 0.6709], ["Ta", 0.4611, 0.2775, 0.8384], ["O", 0.6545, 0.7921, 0.8606], ["O", 0.5538, 0.042, 0.9032], ["O", 0.3405, 0.1608, 0.9644], ["O", 0.7474, 0.0755, 0.8595], ["O", 0.0393, 0.5179, 0.6404], ["O", 0.2802, 0.5866, 0.6893], ["Ta", 0.1042, 0.2697, 0.8231], ["Ta", 0.1342, 0.7999, 0.7282], ["O", 0.3241, 0.051, 0.9136], ["O", 0.2309, 0.0082, 0.7459], ["Ta", 0.147, 0.5917, 0.7721], ["O", 0.4805, 0.0178, 0.6395], ["Ta", 0.8176, 0.4886, 0.9383], ["O", 0.6629, 0.3271, 0.912], ["O", 0.9603, 0.5303, 0.794], ["Ta", 0.1256, 0.1542, 0.6683], ["O", 0.5768, 0.4686, 0.8522], ["Ta", 0.3048, 0.1776, 0.7681], ["O", 0.3057, 0.1441, 0.6398], ["Ta", 0.0257, 0.2475, 0.931], ["Zr", 0.2238, 0.5782, 0.8803], ["O", 0.0787, 0.3775, 0.8557], ["O", 0.1659, 0.8653, 0.9639], ["Ta", 0.1535, 0.0093, 0.938], ["O", 0.1986, 0.9166, 0.8594], ["O", 0.5075, 0.0105, 0.9649], ["Zr", 0.5192, 0.6977, 0.6695], ["O", 0.9576, 0.106, 0.6897], ["O", 0.8644, 0.1762, 0.962], ["Ta", 0.6735, 0.2908, 0.6802], ["Zr", 0.3449, 0.4664, 0.7205], ["O", 0.2324, 0.7908, 0.7675], ["O", 0.2612, 0.5292, 0.7523], ["O", 0.8922, 0.0353, 0.9038], ["O", 0.9579, 0.7883, 0.7263], ["O", 0.3846, 0.7987, 0.8576], ["O", 0.2461, 0.2967, 0.695], ["Zr", 0.5075, 0.153, 0.9378], ["O", 0.9112, 0.5889, 0.9052], ["O", 0.5066, 0.5406, 0.6411], ["O", 0.1948, 0.8302, 0.6401], ["O", 0.3453, 0.6915, 0.6389], ["O", 0.9909, 0.0075, 0.6387], ["O", 0.5351, 0.5938, 0.7044], ["O", 0.5796, 0.9033, 0.6858], ["O", 0.3573, 0.6587, 0.9638], ["O", 0.7772, 0.3474, 0.8487], ["O", 0.3998, 0.3358, 0.7452], ["O", 0.151, 0.3321, 0.9649], ["O", 0.4892, 0.4957, 0.9653], ["O", 0.1687, 0.0073, 0.684], ["Ta", 0.5108, 0.6537, 0.9425], ["O", 0.1504, 0.1754, 0.9206], ["Zr", 0.8399, 0.6846, 0.687], ["O", 0.0343, 0.8688, 0.9116], ["O", 0.8162, 0.1426, 0.6384], ["O", 0.2839, 0.2562, 0.8418], ["Ta", 0.715, 0.2065, 0.8813], ["Ta", 0.3363, 0.0105, 0.6677], ["O", 0.1597, 0.3066, 0.6398], ["O", 0.056, 0.6063, 0.8551], ["O", 0.0543, 0.5933, 0.7363], ["Ta", 0.3623, 0.9256, 0.8797], ["O", 0.6114, 0.5906, 0.9131], ["O", 0.7654, 0.8216, 0.6827], ["O", 0.6558, 0.8133, 0.9631], ["O", 0.4312, 0.6688, 0.9054], ["Ta", 0.8459, 0.9655, 0.8672], ["O", 0.8396, 0.6658, 0.6423], ["O", 0.998, 0.0849, 0.841], ["O", 0.8667, 0.2654, 0.9068], ["O", 0.2909, 0.8507, 0.6951], ["O", 0.7396, 0.4689, 0.6979], ["O", 0.659, 0.3302, 0.9658]]}, "definitions": "The barrier for holes is the channel's valence edge less the insulator's, and that for electrons is the insulator's conduction edge less the channel's. By our own rule, the glass's valence edge passes over one filled level for every 20 anions, which in oxides usually puts it 0.2 to 0.7 eV under the highest, and with nitrogen can put it further. Its conduction edge passes over up to as many empty levels that are spread over fewer than ten atoms.", "run_times": ["r²SCAN and HSE06 on the channel's crystal (8 atoms): 8 s on 16 vCPUs (Intel Xeon).", "melt, quench and vibrations of the glass with PET-MAD, 6 runs (102 atoms): 1,715 to 2,335 s each on 4 vCPUs (AMD EPYC).", "r²SCAN relaxation of the glass in the DFT code, 6 runs (102 atoms): 155 to 706 s each on 16 vCPUs (AMD EPYC, Intel Xeon).", "levels of the glass in the DFT code, once with HSE06 and twice with dielectric-dependent PBE0, 6 runs (102 atoms): 249 to 494 s each on 16 vCPUs (AMD EPYC, Intel Xeon).", "melt and quench of the insulator on the channel with PET-MAD, 10 runs (265 atoms): 671 to 2,036 s each on 16 vCPUs (AMD EPYC, Intel Xeon).", "r²SCAN relaxation of the stack in the DFT code, 10 runs (361 atoms): 168 to 348 s each on 16 vCPUs (AMD EPYC, Intel Xeon)."]}